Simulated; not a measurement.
{"formula": "RbCm(SO4)2", "space_group": "P2/c", "property": "refractive index and optical absorption", "method": {"name": "r²SCAN by independent particles, moved to HSE06's gap, without excitons, local fields, phonons or spin–orbit coupling", "program": "dft", "known_error": "We have no test on magnets, and in our tests on 54 other crystals with direct gaps over 1.2 eV, it missed the refractive index measured below the gap by 3% on average."}, "notes": ["In a magnet one shift for all transitions is crude, and those within an ion's own shell, which colour many such crystals, are missing. If p, d or f levels of Cm form a band edge, spin–orbit coupling mixes them, which can brighten a weak or forbidden transition, though not one that parity forbids, and can shrink the spread between polarisations. r²SCAN misplaces the f levels of Cm, so the transitions from or to them are unreliable.", "Spin–orbit coupling, which is left out, narrows the band gap by an estimated 0.74 eV, and may move the onsets by as much.", "The onsets share the error of HSE06's gap. We have no test on such magnets, and in our tests on four magnetic dioxides of actinides HSE06 missed the measured gap by 0.3 eV on average.", "Coordinates of k are in the reciprocal axes of the conventional cell.", "The remaining notes are on the crystal's structure and ground state.", "Nearly all the compounds of Cm from which the hull is built are copies of like elements' compounds, so a missing competing phase is likelier than usual.", "The gap in r²SCAN is typically 20 to 30% too narrow, by our tests.", "With spin–orbit coupling a gap in r²SCAN is usually too narrow, so it needn't be nearer the real one than the gap without.", "r²SCAN can choose the wrong magnetic order, or give one to a crystal that really has none."], "values": {"refractive_index_at_long_wavelengths": 1.6, "electronic_permittivity": 2.56, "refractive_index_at_589_nm": 1.61, "refractive_index_at_589_nm_by_polarisation": {"at 24° from c": 1.59, "along b": 1.62, "at 19° from a": 1.62}, "birefringence_at_long_wavelengths": 0.035, "birefringence_at_589_nm": 0.036, "abbe_number": 86, "onset_of_direct_absorption_at_1_per_μm_eV": 7.05, "onset_above_band_gap_eV": 0.04, "onset_of_direct_absorption_at_10_per_μm_eV": 7.61, "direct_absorption_at_589_nm_per_μm": 0, "efficiency_of_an_ideal_solar_cell_0.5_μm_thick_by_direct_absorption_percent": 0.0}, "structure": {"cell": {"a": 8.872, "b": 5.264, "c": 7.871, "beta": 95.44}, "sites": [["Rb", "2e", 0, 0.195, 0.25], ["Cm", "2f", 0.5, 0.1143, 0.25], ["S", "4g", 0.2776, 0.3131, 0.8426], ["O", "4g", 0.139, 0.3033, 0.9251], ["O", "4g", 0.2715, 0.1476, 0.689], ["O", "4g", 0.3145, 0.4227, 0.297], ["O", "4g", 0.4123, 0.2086, 0.9549]], "relaxed_in": "r²SCAN", "starting_structure": "a guess, made by putting other elements into another crystal's structure, with its cell estimated from like compounds, by learned potentials and a fit to DFT's volumes"}, "ground_state": {"method": "r²SCAN", "program": "dft", "energy_above_hull_meV_per_atom": 0, "magnetic_order": "antiferromagnetic"}, "notes_on_the_results": {"notes": ["Every transition is moved up by 2.44 eV, which makes the least direct gap 7.03 eV, as in HSE06. That is also its band gap, to within 0.02 eV.", "The transition across r²SCAN's least direct gap, at the zone-boundary point k = (0, 0.5, 0.5), is forbidden or nearly so: its Kane energy 2|p|²/m is under 0.01 eV. The first transition at that point whose mean Kane energy is 1 eV or more lies 2.33 eV higher.", "Some polarisation reaches 1 per μm at 7.03 eV, and at 7.23 eV all of them do, a spread of 0.21 eV. The first polarisation lies nearly perpendicular to the ab plane and the last at 17° from a, 81° apart. In between, the strongest absorption falls back to 1.1 per μm, at 7.18 eV.", "Up to 14 eV, the mean ε₂, smoothed by 0.1 eV, has peaks of 0.41 at 7.7 eV and 3.5 at 13.2 eV."]}, "run_times": {"this_property": ["HSE06 single point with band energies (24 atoms, 18 k-points, bands at 8 k-points, spin-polarised): 6.2 min on 16 vCPUs (Intel Xeon).", "r²SCAN single point with independent-particle optics, 2 runs (24 atoms, 120 k-points, spin-polarised): 1.9 min (1 k-point for the optics, 72 empty bands) and 19 min (101 empty bands, k·p interpolation between the k-points) on 16 vCPUs (Intel Xeon).", "Together these used 7.1 vCPU-hours."]}}